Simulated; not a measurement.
{"formula": "Mg4V2O9", "space_group": "P-3c1", "property": "band gap under pressure", "method": {"name": "r²SCAN, from cells of slightly less and more volume with the shape and atoms relaxed, at 0 K", "program": "dft", "known_error": "In our tests of r²SCAN on nine mostly stiff crystals without moments, the gap's dE/d ln V was on average 1.0 eV from the measured one and its dE/dP 7 meV per GPa, though a soft crystal's error per GPa can be many times that."}, "notes": ["The remaining notes are on the crystal's structure and ground state.", "In our tests on thirteen oxides of pentavalent V, the gap in r²SCAN was from 13% narrower than the measured one to 30% wider, and more often wider."], "structure": {"cell": {"a": 5.027, "c": 13.582}, "sites": [["Mg", "4d", "1/3", "2/3", 0.0201], ["Mg", "4d", "1/3", "2/3", 0.3073], ["V", "4c", 0, 0, 0.1448], ["O", "6f", 0.2824, 0, 0.25], ["O", "12g", 0.0303, 0.3304, 0.9133]], "relaxed_in": "r²SCAN", "starting_structure": "a calculated one from the Alexandria database"}, "values": {"gap_slope_with_pressure_meV_per_GPa": 9.4, "gap_slope_with_log_volume_eV": -1.59, "least_direct_gap_slope_with_log_volume_eV": -1.97, "hydrostatic_bulk_modulus_GPa": 169}, "ground_state": {"method": "r²SCAN", "program": "dft", "energy_above_hull_meV_per_atom": 70, "band_gap_eV": 2.33, "magnetic_order": "none"}, "notes_on_the_results": {"notes": ["With 2% less and more volume (steps of 0.02 in ln V), and the shape and atoms relaxed, the pressure changes by +3.53 and −3.23 GPa, which is a bulk modulus of 169 GPa. Each 1% of volume changes a by 0.31% and c by 0.37%.", "The r²SCAN gap changes by +32 meV when squeezed and by −31 meV when stretched, so dE/d ln V is −1.59 eV and dE/dP is 9.4 meV per GPa.", "The least direct gap changes by +40 meV when squeezed and by −39 meV when stretched, so its dE/d ln V is −1.97 eV and its dE/dP is 11.7 meV per GPa."]}, "run_times": {"this_property": ["r²SCAN relaxation in a fixed cell, 5 runs (30 atoms, 144 k-points): from 10 s (2 steps) to 34 s (5 steps) on 16 vCPUs (AMD EPYC), summing to 1.7 min.", "r²SCAN single point with band energies, 3 runs (30 atoms, bands at 16 k-points): from 12 s (50 k-points) to 12 s (36 k-points) on 4 vCPUs (AMD EPYC), summing to 36 s.", "Together these used 29 vCPU-minutes."]}}